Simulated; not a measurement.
{"formula": "ScCoAl", "space_group": "Pnma", "property": "Bader charges", "method": {"name": "r²SCAN, with Bader's analysis of the density", "program": "our DFT code", "known_error": "In our tests on over 100 crystals, our DFT code's and VASP's mean charges of an element differed by 0.01 e in the median, and by about 0.3 e at most, in perchlorates, where our DFT code's match a calculation with all the electrons."}, "notes": ["A Bader charge is not an oxidation state: in a salt it's usually smaller, and in an alloy it also counts how the atoms share the space.", "Our own script averages the atoms' charges, and gives any maximum of the density on a bond between two like atoms of a non-metal or metalloid to those atoms.", "Electrons between the atoms, as in an electride, count as an atom's unless the density has a maximum there.", "The remaining notes are on the crystal's structure and ground state.", "r²SCAN puts the magnetic metals Cr, Fe and Co too low in energy beside many of their compounds, so one that has been made can seem unstable, most of all where that element is among its competing phases."], "caution": "The crystal's structure or ground state is in some doubt; see the notes after the results.", "values": {"mean_charges_e": {"Sc": 1.49, "Co": -2.58, "Al": 1.08}, "mean_basin_volumes_Å3": {"Sc": 11.1, "Co": 25.0, "Al": 10.7}}, "structure": {"cell": {"a": 6.296, "b": 3.91, "c": 7.607}, "sites": [["Sc", "4c", 0.03, 0.25, 0.175], ["Co", "4c", 0.2635, 0.25, 0.8624], ["Al", "4c", 0.1424, 0.25, 0.5522]], "relaxed_in": "r²SCAN", "starting_structure": "a calculated one from the Open Quantum Materials Database"}, "ground_state": {"method": "r²SCAN", "program": "our DFT code", "energy_above_hull_meV_per_atom": 55, "magnetic_order": "antiferromagnetic"}, "notes_on_the_results": {"notes": ["The remaining notes are on the crystal's structure and ground state.", "Another structure of this formula, one from the Materials Project in space group Amm2, lies 18 meV per atom below the crystal.", "DFT often gives a metal weak moments that the real one lacks, so this one's may not be real.", "In its magnetic order, a distortion strains the crystal by up to 0.3%, which is averaged out in the structure that is given."]}, "run_times": {"this_property": ["Our DFT code, r²SCAN single point with Bader charges (24 atoms, 240 k-points, spin-polarised): 92 s on 16 vCPUs (AMD EPYC)."]}}